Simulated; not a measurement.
{"formula": "Pd3ZnB", "space_group": "Cmmm", "property": "Bader charges", "method": {"name": "r²SCAN, with Bader's analysis of the density", "program": "our DFT code", "known_error": "In our tests on over 100 crystals, our DFT code's and VASP's mean charges of an element differed by 0.01 e in the median, and by about 0.3 e at most, in perchlorates, where our DFT code's match a calculation with all the electrons."}, "notes": ["Sites are numbered by element in the order of the structure's list, and are given only where an element's atoms differ by 0.05 e or more.", "A Bader charge is not an oxidation state: in a salt it's usually smaller, and in an alloy it also counts how the atoms share the space.", "Our own script averages the atoms' charges, and gives any maximum of the density on a bond between two like atoms of a non-metal or metalloid to those atoms.", "Electrons between the atoms, as in an electride, count as an atom's unless the density has a maximum there."], "values": {"mean_charges_e": {"Pd": -0.23, "Zn": 0.43, "B": 0.25}, "charges_of_unlike_sites_e": {"Pd1": -0.19, "Pd2": -0.24, "Zn1": 0.38, "Zn2": 0.48}, "mean_basin_volumes_Å3": {"Pd": 16.5, "Zn": 12.5, "B": 6.3}}, "structure": {"cell": {"a": 7.926, "b": 11.051, "c": 3.119}, "sites": [["Pd", "4i", 0, 0.315, 0], ["Pd", "8q", 0.2054, 0.1261, 0.5], ["Zn", "2a", 0, 0, 0], ["Zn", "2c", 0.5, 0, 0.5], ["B", "4e", 0.25, 0.25, 0]], "relaxed_in": "r²SCAN", "starting_structure": "a calculated one from the Alexandria database"}, "ground_state": {"method": "r²SCAN", "program": "our DFT code", "energy_above_hull_meV_per_atom": 63, "magnetic_order": "none"}, "run_times": {"this_property": ["Our DFT code, r²SCAN single point with Bader charges (10 atoms, 720 k-points): 74 s on 4 vCPUs (Intel Xeon)."]}}